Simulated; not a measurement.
{"formula": "Cu2P", "space_group": "Fm-3m", "property": "Bader charges", "method": {"name": "r²SCAN, with Bader's analysis of the density", "program": "our DFT code", "known_error": "In our tests on over 100 crystals, our DFT code's and VASP's mean charges of an element differed by 0.01 e in the median, and by about 0.3 e at most, in perchlorates, where our DFT code's match a calculation with all the electrons."}, "notes": ["A Bader charge is not an oxidation state: in a salt it's usually smaller, and in an alloy it also counts how the atoms share the space.", "Our own script averages the atoms' charges, and gives any maximum of the density on a bond between two like atoms of a non-metal or metalloid to those atoms.", "Electrons between the atoms, as in an electride, count as an atom's unless the density has a maximum there."], "structure": {"cell": {"a": 5.446}, "sites": [["Cu", "8c", 0.25, 0.25, 0.25], ["P", "4a", 0, 0, 0]], "relaxed_in": "r²SCAN", "starting_structure": "a calculated one from the Alexandria database"}, "values": {"mean_charges_e": {"Cu": 0.34, "P": -0.68}, "mean_basin_volumes_Å3": {"Cu": 11.9, "P": 16.6}}, "ground_state": {"method": "r²SCAN", "program": "our DFT code", "energy_above_hull_meV_per_atom": 0, "magnetic_order": "none"}, "run_times": {"this_property": ["Our DFT code, r²SCAN single point with Bader charges (3 atoms, 17×17×17 k-mesh): 6 s on 4 vCPUs (AMD EPYC)."]}}